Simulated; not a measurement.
{"formula": "Nb3Sn", "space_group": "Pm-3n", "property": "relaxed structure and ground state", "method": {"name": "r²SCAN0", "program": "dft", "in_general": "The crystal is relaxed with density functional theory in a plane-wave PAW code, using r²SCAN0, a hybrid of r²SCAN with a quarter of exact exchange, with spin. DFT starts from a learned potential's guess (PET-MAD or PET-OMat) where that lies near the starting structure, and from the starting structure too where the guess goes far. A few collinear magnetic orders are tried wherever a moment survives, and the relaxation keeps the starting symmetry unless such an order lowers it. All this is at 0 K, for perfectly ordered crystals, without zero-point energy, spin–orbit coupling, a Hubbard U or long-range dispersion forces. Here r²SCAN relaxes each crystal first and searches its magnetic orders. r²SCAN0 then relaxes it again on a coarser k-mesh, and its energy is corrected to the usual mesh by the change that r²SCAN shows between the two. In HSE06, where we tested it, that leaves an error of about 2 meV per atom in an insulator, and up to 20 in a metal. Where both functionals give a crystal no moments and a gap of over 0.15 eV, and r²SCAN shows that the coarser mesh displaces its structure, that is corrected in the same way."}, "notes": ["r²SCAN0 began from r²SCAN's result, and ran on a coarser k-mesh. Its energy is corrected to the usual mesh by the change that r²SCAN shows between the two, which in a metal leaves it uncertain by 5 to 20 meV per atom."], "values": {"volume_Å3_per_atom": 18.38, "density_g_per_cm3": 8.98, "formation_energy_eV_per_atom": -0.326, "band_gap_eV": 0.0, "magnetic_order": "ferromagnetic", "net_spin_moment_μB_per_formula_unit": 0.71, "largest_atomic_spin_moment_μB": 0.13}, "structure": {"cell": {"a": 5.278}, "sites": [["Nb", "6c", 0.25, 0, 0.5], ["Sn", "2a", 0, 0, 0]], "relaxed_in": "r²SCAN0", "starting_structure": "a measured one from the Crystallography Open Database", "before_relaxation": {"space_group": "Pm-3n", "cell": {"a": 5.289}, "sites": [["Nb", "6c", 0.25, 0, 0.5], ["Sn", "2a", 0, 0, 0]]}}, "measured": ["Measured at an unlisted temperature: a = 5.289 Å (Transactions of the Metallurgical Society of AIME 230, 1494, 1964; COD 1523423). The relaxed volume is 0.6% smaller."], "notes_on_the_results": {"notes": ["Relaxed Nb₃Sn: space group Pm-3n, 8 atoms in the primitive cell, 18.38 Å³ per atom, 8.98 g/cm³", "Neighbours: Nb has 10 Nb (2 at 2.64 and 8 at 3.23 Å) and 4 Sn at 2.95 Å. Sn has 12 Nb at 2.95 Å [icosahedron].", "Formation energy: −0.326 eV per atom, from bcc Nb (space group Im-3m) and grey Sn (space group Fd-3m).", "Magnetism: ferromagnetic, with a net moment of 0.71 μB per formula unit (μ₀M = 0.113 T). The moments within atomic spheres, whose radii are about 0.4 of each atom's shortest bond and so grow with it, are Nb 0.13 μB. This order is the lowest that a search in r²SCAN found from seven collinear starts. In r²SCAN itself, the best order with opposed spins lies 1.9 meV per Nb above parallel spins.", "r²SCAN had relaxed the crystal to 18.65 Å³ per atom.", "Band gap (r²SCAN0): none, so it is a metal."]}, "run_times": {"this_calculation": ["The learned potential PET-MAD, first guess at the structure, which DFT may not use (8 atoms): 15 s on 4 vCPUs (AMD EPYC).", "r²SCAN single point, 13 runs: from 2 s (8 atoms, 256 k-points, light settings) to 70 s (16 atoms, 128 k-points, spin-polarised, light settings) on 4 vCPUs, summing to 5.5 min.", "r²SCAN single point (16 atoms, 128 k-points, spin-polarised, light settings): 11 s on 16 vCPUs (AMD EPYC).", "r²SCAN relaxation (8 atoms, 256 k-points, spin-polarised, 5 steps): 39 s on 4 vCPUs (AMD EPYC).", "r²SCAN0 single point, 2 runs (8 atoms, 5×5×5 k-mesh): 27 s and 61 s (spin-polarised) on 16 vCPUs (AMD EPYC).", "r²SCAN0 relaxation, 2 runs (8 atoms, 5×5×5 k-mesh, 5 steps): 2.6 min and 2.9 min (spin-polarised) on 16 vCPUs.", "Together these used 2.3 vCPU-hours."]}}